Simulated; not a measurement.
{"material": "amorphous SiO₂/largely crystalline HfO₂ with an oxide layer of 50% Ag and 50% Y, at 10.9×10¹⁴ cations/cm²", "family": "thinner and thicker dipole layers between amorphous silica and largely crystalline hafnia", "design": {"dopant": "Ag", "codopant": "Y", "share": 50, "cations": 12}, "added_cations_1e14_per_cm2": {"Ag": 5.44, "Y": 5.44}, "method": "Learned potentials made this structure. NEP89 quenched the two films, and PET-MAD relaxed them, and then, with every mass set to 25 u, melted the middle of the stack at 5000 K, held it at 3200 K for 4.5 ps, cooled it to 1400 K in 9 ps and then to 100 K, and relaxed it. r²SCAN at 500 eV (PAW, Γ point, dipole correction) then relaxed it for up to 12 steps, towards 0.12 eV/Å. Atoms tagged 0 stayed where the potentials put them, and those tagged 2 moved as one body. The undoped stacks' and crystalline oxides' values were calculated beforehand in the DFT code, with the same PAW files. A threshold shift is the vacuum step of a blank, which is the same stack with a layer of HfO₂, less this stack's. The blank's layer has as many cations as this one. What HSE06 adds to the blank is taken from a blank with eight. No cell was tested for whether bonds still join the silica to the hafnia.", "check_against_measurements": "At this dose the method failed its check. With La, Al and Y, mean shifts from the blank were 0.37 V off, where predicting no shift gives 0.29, though the three came out in the measured order. From the stack with no layer, which wasn't the check's zero, they were 0.20 V off. The measured values were interpolated or scaled from other doses, and the other elements and quantities are unchecked at this one. No measured shift was compared for Ag. Measured with Y alone, in other stacks: −0.14 V for 0.1 nm of its oxide, and −0.22 V for 0.7 nm (Zheng et al., IEEE Transactions on Electron Devices, 2022).", "limits": "There is no silicon channel, gate metal or fixed charge, and the layer was put at the interface by hand. The potentials have no explicit long-range electrostatics. PET-MAD's energies favour large dipoles more than r²SCAN's do, so it probably exaggerates differences between layers. The slab's free faces can set its gap. The melt's height is fixed by an assumed volume for each oxide, which the added thickness mostly repeats.", "note": "This is one small glass. Its step scatters from glass to glass by 0.6 to 1.2 V, depending on the layer, so only the mean of many is a prediction. A state's shares are as the DFT code divides it among the atoms, and another division would give other shares.", "zero_of_the_shifts": "The blank only adds HfO₂ to HfO₂, which should shift nothing, yet its vacuum step lies 0.41 ± 0.05 V from that of the stack with no layer, for an unknown cause. So the zero of these shifts is unsure by about that much, and those from the blank were mostly more negative than the measured ones.", "threshold_shift_of_all_cells_V": {"mean": -1.019, "standard_error": 0.088, "cells": 117, "mean_from_the_stack_with_no_layer": -0.579}, "r2SCAN": {"vacuum_step_hafnia_less_silica_eV": -1.027, "slab_gap_eV": 1.268, "highest_filled_state_shares": {"O": 0.49, "Si": 0.03, "Hf": 0.0, "Y": 0.0, "Ag": 0.48}, "lowest_empty_state_shares": {"O": 0.32, "Si": 0.02, "Hf": 0.01, "Y": 0.01, "Ag": 0.64}, "threshold_shift_V": -0.917, "largest_force_left_eV_per_angstrom": 0.072, "dopants": {"Ag": {"effective_coordination_number": 2.62, "oxygen_bond_angstrom": 2.278, "share_of_its_oxygens_on_Si": 0.83, "share_of_its_oxygens_on_Hf": 0.25}, "Y": {"effective_coordination_number": 5.1, "oxygen_bond_angstrom": 2.246, "share_of_its_oxygens_on_Si": 0.3, "share_of_its_oxygens_on_Hf": 0.83}}, "Si_O_Si_bridges": 41, "oxygens_on_one_Si": 14, "O_O_bonds": 0}, "structure_from_the_learned_potentials": {"cell_angstrom": [10.5, 10.5, 30.0], "elements": "O O O O O Si Si O O O O O O O Si O O Si O O O Si Si Si Si O O Si O O O Si O Si O O O O O O O Si O O O Si O Si O O Si Si O O Si O Si O O Si Si O O O Si O Si O O Si O Si Hf Hf Hf Hf Hf O O O O Hf O O Hf O Hf Hf Hf O O O O Hf O Hf O O O O O O O O O O O O O O O Hf Hf O Hf O Hf O O O Hf O Hf O O O O Hf O Hf O Hf Hf Hf O O O O O O O O O Hf O Y Ag O O Y Ag Ag O O Ag O Ag O Y O Ag O Y O O Y Y O", "tags": "111011110011111000011110100010110000011011011000010000010010110001100001212121212122212122111222111222212211211212212212111122111111212212212211111111111111111111111111", "positions_angstrom": [[4.499, 6.732, 13.708], [2.483, 5.896, 12.324], [2.032, 4.592, 10.076], [6.349, 4.383, 5.73], [7.125, 9.217, 8.822], [4.062, 6.288, 12.21], [1.59, 4.697, 11.673], [3.896, 7.522, 11.056], [3.03, 7.819, 6.082], [0.044, 4.913, 8.461], [10.289, 0.191, 10.04], [8.322, 6.622, 11.277], [7.314, 1.079, 10.268], [10.108, 8.009, 12.097], [9.601, 7.735, 17.213], [4.617, 9.996, 6.251], [5.6, 1.878, 5.736], [1.66, 4.864, 8.517], [2.139, 3.711, 7.485], [4.956, 5.061, 11.646], [5.266, 9.678, 10.477], [8.971, 2.037, 13.806], [4.644, 8.312, 9.823], [7.954, 4.515, 5.994], [8.816, 8.155, 11.021], [3.749, 8.804, 8.431], [10.024, 2.492, 7.416], [2.183, 3.877, 5.864], [4.962, 2.718, 10.33], [4.959, 3.397, 7.81], [7.736, 9.29, 11.354], [9.564, 6.406, 12.343], [3.728, 3.622, 5.434], [8.817, 10.15, 6.13], [9.662, 0.844, 5.399], [1.021, 2.878, 5.268], [1.15, 9.013, 8.429], [7.159, 3.539, 11.296], [5.834, 7.171, 9.492], [2.187, 6.271, 7.922], [0.065, 5.28, 11.801], [5.547, 3.516, 11.614], [5.723, 0.973, 8.209], [9.491, 8.221, 9.586], [8.971, 1.78, 12.177], [6.803, 7.678, 8.281], [1.872, 5.429, 5.455], [10.202, 9.527, 8.913], [5.679, 7.827, 7.112], [9.58, 9.141, 16.429], [5.149, 3.364, 6.182], [10.038, 2.383, 5.788], [9.385, 9.998, 7.632], [8.171, 4.303, 7.61], [5.798, 0.552, 6.627], [3.198, 1.599, 8.888], [9.48, 3.697, 8.358], [8.848, 3.365, 5.248], [9.015, 6.382, 13.808], [4.233, 8.568, 6.917], [6.839, 10.044, 10.188], [9.168, 3.021, 9.792], [7.244, 10.468, 6.247], [8.555, 5.945, 5.478], [9.135, 7.288, 6.197], [5.288, 2.767, 12.999], [4.678, 2.149, 8.849], [8.223, 7.359, 7.556], [0.26, 7.228, 6.375], [1.817, 6.752, 6.41], [8.934, 8.699, 5.396], [8.15, 2.342, 10.866], [0.914, 1.337, 24.316], [2.454, 9.92, 19.33], [3.509, 3.088, 23.231], [4.989, 8.188, 20.665], [8.757, 6.588, 23.207], [0.662, 2.887, 20.18], [2.392, 4.836, 22.935], [3.072, 9.804, 17.376], [7.637, 4.838, 22.923], [2.347, 3.208, 19.183], [4.88, 3.092, 24.704], [7.322, 10.082, 24.741], [6.174, 1.336, 24.327], [1.457, 8.118, 19.624], [3.51, 6.589, 23.228], [7.222, 6.445, 18.381], [8.755, 10.087, 23.206], [2.066, 3.085, 24.752], [6.43, 2.136, 17.097], [3.848, 8.003, 19.032], [8.646, 6.503, 16.67], [6.174, 4.837, 24.324], [10.124, 3.087, 24.682], [0.918, 4.835, 24.317], [1.645, 3.3, 17.289], [6.109, 9.978, 16.282], [3.552, 4.915, 18.99], [4.919, 1.344, 22.745], [4.919, 8.338, 22.744], [7.323, 6.588, 24.738], [2.064, 6.588, 24.744], [0.63, 0.063, 19.751], [7.638, 8.337, 22.92], [10.166, 1.341, 22.726], [3.702, 3.249, 21.0], [8.832, 3.12, 21.125], [10.167, 8.341, 22.728], [6.482, 5.041, 15.329], [1.778, 3.371, 12.524], [6.176, 8.335, 24.322], [8.526, 5.024, 15.132], [7.322, 3.089, 24.74], [0.918, 8.338, 24.315], [8.721, 4.902, 19.022], [3.507, 10.091, 23.227], [4.878, 10.091, 24.699], [6.11, 4.83, 18.425], [2.063, 10.088, 24.748], [4.975, 9.058, 17.504], [9.197, 6.53, 21.125], [7.413, 3.203, 18.442], [6.202, 3.063, 20.164], [10.125, 6.589, 24.682], [4.878, 6.589, 24.704], [3.2, 1.387, 19.164], [5.009, 4.797, 20.402], [8.604, 1.525, 18.776], [2.387, 6.626, 18.588], [3.87, 6.534, 21.13], [9.969, 4.744, 20.644], [8.755, 3.088, 23.208], [9.732, 1.356, 20.455], [2.391, 1.34, 22.932], [10.166, 4.836, 22.73], [3.665, 9.922, 21.041], [2.393, 8.341, 22.934], [4.917, 4.842, 22.745], [5.694, 9.735, 19.282], [10.122, 10.093, 24.681], [7.638, 1.337, 22.929], [5.844, 7.236, 17.098], [4.666, 5.934, 15.548], [8.576, 3.713, 16.763], [10.443, 4.663, 17.426], [2.074, 0.302, 7.627], [8.193, 3.449, 13.956], [8.799, 10.184, 21.117], [9.986, 8.474, 20.473], [1.509, 1.658, 10.369], [1.677, 7.888, 10.256], [1.025, 5.251, 19.383], [8.039, 1.082, 14.721], [1.876, 8.515, 16.007], [0.131, 4.697, 15.256], [0.077, 10.413, 12.222], [3.923, 4.129, 15.278], [4.977, 1.328, 20.475], [0.053, 1.875, 14.278], [0.084, 10.403, 15.076], [0.544, 6.984, 17.358], [6.009, 2.918, 14.989], [6.334, 6.766, 20.175], [3.155, 6.699, 16.683], [7.874, 0.409, 16.781], [1.746, 3.431, 14.812], [8.784, 7.996, 18.62]]}, "structure_after_r2SCAN": {"cell_angstrom": [10.5, 10.5, 30.0], "elements": "O O O O O Si Si O O O O O O O Si O O Si O O O Si Si Si Si O O Si O O O Si O Si O O O O O O O Si O O O Si O Si O O Si Si O O Si O Si O O Si Si O O O Si O Si O O Si O Si Hf Hf Hf Hf Hf O O O O Hf O O Hf O Hf Hf Hf O O O O Hf O Hf O O O O O O O O O O O O O O O Hf Hf O Hf O Hf O O O Hf O Hf O O O O Hf O Hf O Hf Hf Hf O O O O O O O O O Hf O Y Ag O O Y Ag Ag O O Ag O Ag O Y O Ag O Y O O Y Y O", "tags": "111011110011111000011110100010110000011011011000010000010010110001100001212121212122212122111222111222212211211212212212111122111111212212212211111111111111111111111111", "positions_angstrom": [[4.492, 6.635, 13.646], [2.472, 5.789, 12.312], [2.064, 4.553, 10.048], [6.349, 4.383, 5.73], [7.116, 9.2, 8.837], [4.043, 6.19, 12.155], [1.588, 4.602, 11.628], [3.867, 7.439, 11.018], [3.03, 7.819, 6.082], [0.044, 4.913, 8.461], [10.259, 0.175, 10.049], [8.33, 6.572, 11.208], [7.28, 1.025, 10.247], [10.122, 7.921, 12.07], [9.53, 7.469, 17.033], [4.617, 9.996, 6.251], [5.6, 1.878, 5.736], [1.66, 4.864, 8.517], [2.139, 3.711, 7.485], [4.935, 4.967, 11.594], [5.26, 9.607, 10.516], [8.956, 1.806, 13.705], [4.636, 8.265, 9.814], [7.954, 4.515, 5.994], [8.829, 8.112, 11.006], [3.749, 8.804, 8.431], [10.024, 2.492, 7.416], [2.183, 3.877, 5.864], [4.886, 2.639, 10.292], [4.959, 3.397, 7.81], [7.751, 9.24, 11.366], [9.569, 6.314, 12.262], [3.728, 3.622, 5.434], [8.817, 10.15, 6.13], [9.662, 0.844, 5.399], [1.021, 2.878, 5.268], [1.15, 9.013, 8.429], [7.129, 3.457, 11.246], [5.833, 7.142, 9.479], [2.187, 6.271, 7.922], [0.066, 5.193, 11.711], [5.519, 3.418, 11.552], [5.723, 0.973, 8.209], [9.489, 8.217, 9.57], [8.987, 1.648, 12.076], [6.803, 7.678, 8.281], [1.872, 5.429, 5.455], [10.202, 9.527, 8.913], [5.679, 7.827, 7.112], [9.529, 8.877, 16.256], [5.149, 3.364, 6.182], [10.038, 2.383, 5.788], [9.385, 9.998, 7.632], [8.171, 4.303, 7.61], [5.798, 0.552, 6.627], [3.177, 1.544, 8.742], [9.48, 3.697, 8.358], [8.848, 3.365, 5.248], [9.02, 6.226, 13.724], [4.233, 8.568, 6.917], [6.829, 9.99, 10.219], [9.159, 2.992, 9.772], [7.244, 10.468, 6.247], [8.555, 5.945, 5.478], [9.135, 7.288, 6.197], [5.251, 2.619, 12.903], [4.646, 2.119, 8.797], [8.223, 7.359, 7.556], [0.26, 7.228, 6.375], [1.817, 6.752, 6.41], [8.934, 8.699, 5.396], [8.144, 2.274, 10.822], [0.802, 1.041, 24.084], [2.347, 9.645, 19.086], [3.396, 2.791, 22.999], [4.876, 7.908, 20.441], [8.645, 6.291, 22.975], [0.555, 2.591, 19.945], [2.28, 4.54, 22.703], [2.943, 9.514, 17.132], [7.525, 4.542, 22.691], [2.262, 2.932, 18.995], [4.767, 2.795, 24.472], [7.209, 9.785, 24.509], [6.061, 1.039, 24.095], [1.378, 7.836, 19.444], [3.397, 6.293, 22.996], [7.152, 6.157, 18.209], [8.643, 9.791, 22.974], [1.954, 2.788, 24.52], [6.351, 1.837, 16.948], [3.751, 7.738, 18.807], [8.573, 6.237, 16.505], [6.062, 4.541, 24.092], [10.011, 2.79, 24.45], [0.806, 4.538, 24.086], [1.579, 3.042, 17.089], [6.003, 9.691, 16.058], [3.477, 4.624, 18.764], [4.806, 1.047, 22.513], [4.807, 8.041, 22.512], [7.21, 6.291, 24.506], [1.952, 6.291, 24.512], [0.527, -0.228, 19.511], [7.526, 8.04, 22.688], [10.054, 1.044, 22.494], [3.594, 2.962, 20.772], [8.724, 2.824, 20.882], [10.054, 8.045, 22.496], [6.442, 4.829, 15.16], [1.76, 3.25, 12.432], [6.063, 8.038, 24.09], [8.472, 4.8, 14.954], [7.21, 2.792, 24.508], [0.806, 8.042, 24.083], [8.631, 4.625, 18.821], [3.395, 9.794, 22.995], [4.766, 9.794, 24.467], [6.038, 4.546, 18.21], [1.951, 9.792, 24.516], [4.86, 8.786, 17.274], [9.084, 6.236, 20.895], [7.343, 2.913, 18.273], [6.093, 2.781, 19.962], [10.012, 6.292, 24.45], [4.766, 6.292, 24.472], [3.105, 1.104, 18.936], [4.912, 4.517, 20.178], [8.524, 1.223, 18.554], [2.303, 6.348, 18.414], [3.746, 6.251, 20.885], [9.875, 4.449, 20.433], [8.643, 2.792, 22.976], [9.638, 1.053, 20.236], [2.278, 1.043, 22.7], [10.054, 4.539, 22.498], [3.556, 9.639, 20.81], [2.281, 8.045, 22.702], [4.804, 4.546, 22.513], [5.586, 9.468, 19.044], [10.01, 9.797, 24.449], [7.525, 1.04, 22.697], [5.767, 6.965, 16.926], [4.642, 5.72, 15.43], [8.483, 3.46, 16.576], [10.358, 4.382, 17.243], [2.033, 0.263, 7.453], [8.139, 3.194, 13.854], [8.698, 9.89, 20.889], [9.902, 8.181, 20.264], [1.535, 1.538, 10.211], [1.688, 7.958, 10.277], [0.952, 4.953, 19.205], [8.071, 0.792, 14.591], [1.826, 8.181, 15.666], [0.077, 4.455, 15.098], [0.273, 10.359, 12.176], [3.901, 3.911, 15.166], [4.874, 1.033, 20.244], [0.049, 1.648, 14.16], [0.061, 10.186, 14.994], [0.468, 6.716, 17.196], [5.943, 2.706, 14.89], [6.223, 6.482, 19.969], [3.078, 6.442, 16.513], [7.774, 0.091, 16.623], [1.734, 3.213, 14.702], [8.689, 7.75, 18.422]]}, "run_times": ["melt and quench of 2 cells with the learned potential PET-MAD, 64 runs (168 atoms): 2,908 to 5,626 s each on 4 vCPUs (AMD EPYC, Intel Xeon).", "r²SCAN relaxation, 120 runs (168 atoms): 112 to 866 s each on 16 vCPUs (AMD EPYC, Intel Xeon).", "HSE06 single point, 4 runs (168 atoms): 666 to 1,757 s each on 16 vCPUs (AMD EPYC, Intel Xeon)."]}